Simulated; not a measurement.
{"formula": "Hf2Pd3CuAl2", "space_group": "P3m1", "property": "plasma frequency and Fermi velocity", "method": {"name": "r²SCAN", "program": "The DFT code and BoltzTraP2 26.3.1", "known_error": "In our tests on 28 metals, its plasma frequencies missed the measured ones by 13% in the median and were mostly too high, most of all in the magnets Fe and FeSn, at 1.7 and 2.6 times the measured."}, "notes": ["BoltzTraP2 interpolated the bands from 198 irreducible k-points. The sums over the Fermi surface are at 300 K, without spin–orbit coupling. The plasma frequency is Drude's, unscreened. All electrons are taken to have one mean free path λ, which isn't calculated. Correlations that make electrons heavier are left out."], "structure": {"cell": {"a": 4.259, "c": 8.365}, "sites": [["Hf", "1a", 0, 0, 0], ["Hf", "1b", "1/3", "2/3", 0.5015], ["Pd", "1a", 0, 0, 0.3288], ["Pd", "1a", 0, 0, 0.6647], ["Pd", "1b", "1/3", "2/3", 0.8464], ["Cu", "1b", "1/3", "2/3", 0.168], ["Al", "1c", "2/3", "1/3", 0.2505], ["Al", "1c", "2/3", "1/3", 0.7536]], "relaxed_in": "r²SCAN", "starting_structure": "a calculated one from the Open Quantum Materials Database"}, "values": {"plasma_frequency_eV": 3.77, "rms_fermi_velocity_1e5_m_per_s": 5.08, "resistivity_times_mean_free_path_1e-16_ohm_m2": 19.4, "lowest_plasma_frequency_eV": 1.85, "highest_plasma_frequency_eV": 4.42, "resistivity_times_mean_free_path_along_best_axis_1e-16_ohm_m2": 14.6, "resistivity_times_mean_free_path_along_worst_axis_1e-16_ohm_m2": 57.9}, "ground_state": {"method": "r²SCAN", "program": "dft", "energy_above_hull_meV_per_atom": 13, "magnetic_order": "none"}, "notes_on_the_results": {"notes": ["The plasma frequency is 4.42 eV in the ab plane and 1.85 along c, with a root mean square of 3.77. On their own k-mesh, these sums have 0.35 states per eV and atom at the Fermi level.", "The resistivity times λ is 14.6 × 10⁻¹⁶ Ω m² in the ab plane and 57.9 along c, with a harmonic mean of 19.4."]}, "run_times": {"this_property": ["r²SCAN single point with band energies (8 atoms, 405 k-points, bands at 84 k-points): 23 s on 4 vCPUs (AMD EPYC).", "r²SCAN single point with band energies, 2 runs (8 atoms, 405 k-points): 16 s (bands at 198 k-points) and 26 s (bands at 320 k-points) on 16 vCPUs (AMD EPYC).", "BoltzTraP2, band interpolation and Boltzmann transport, 2 runs (8 atoms, 6 bands): 6 s (84 irreducible k-points) and 6 s (198 irreducible k-points) on 4 vCPUs (AMD EPYC).", "Together these used 14 vCPU-minutes."]}}